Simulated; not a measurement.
{"formula": "SrSnV2O8", "space_group": "C2/c", "property": "dielectric response", "method": {"name": "r²SCAN perturbation theory, at 0 K", "program": "dft", "known_error": "In our tests against measurements, in r²SCAN, electronic permittivities under 5, in transition metals' compounds, were typically 10% off (4 crystals), and static ones under 20 were 4% off (85, mostly measured at room temperature)."}, "notes": ["The indices and the reflectance, at normal incidence, hold well below the gap and above the vibrations, and the polarisability is by Clausius and Mossotti's relation. A single permittivity is a mean over directions, and the single index and the reflectance follow from the mean electronic permittivity. The principal indices are listed lowest first, and the birefringence is their spread.", "Tensors have x along a and y in the plane of a and b, and a Born tensor is that of the atom at its site's listed position, with a row for each direction of the field. An element's sites are numbered in the structure's order.", "The listed frequencies are harmonic, at Γ and transverse, with each degenerate set given once. Stability away from Γ wasn't calculated.", "The values leave out spin–orbit coupling.", "The remaining notes are on the crystal's structure and ground state.", "In our tests on thirteen oxides of pentavalent V, the gap in r²SCAN was from 13% narrower than the measured one to 30% wider, and more often wider."], "values": {"static_permittivity": 8.74, "electronic_permittivity": 3.47, "ionic_permittivity": 5.27, "refractive_index": 1.86, "principal_refractive_indices": [1.833, 1.844, 1.912], "birefringence": 0.079, "reflectance_below_the_gap": 0.091, "electronic_polarisability_Å3_per_formula_unit": 19.2, "static_permittivity_tensor": [[7.62, 0, -0.57], [0, 10.4, 0], [-0.57, 0, 8.2]], "electronic_permittivity_tensor": [[3.4, 0, -0.02], [0, 3.66, 0], [-0.02, 0, 3.37]], "born_charges_e": [{"site": "Sr", "mean": 2.67, "tensor": [[2.94, 0, 0.57], [0, 2.61, 0], [-0.13, 0, 2.47]]}, {"site": "Sn", "mean": 4.91, "tensor": [[4.17, 0.12, -1.59], [0.12, 5.57, 0.47], [0.74, -0.43, 4.99]]}, {"site": "V", "mean": 3.64, "tensor": [[3.57, -0.1, 0.36], [-0.03, 4.04, 0.07], [-0.42, -0.16, 3.3]]}, {"site": "O1", "mean": -1.53, "tensor": [[-1.58, 0.39, -1.12], [0.25, -0.84, 0.23], [-0.72, 0.33, -2.17]]}, {"site": "O2", "mean": -2.06, "tensor": [[-1.25, 0.32, 0.08], [0.31, -3.36, -1.12], [-0.12, -1.1, -1.56]]}, {"site": "O3", "mean": -2.03, "tensor": [[-1.22, 0.11, 0.01], [0.1, -3.03, -1.25], [-0.19, -1.34, -1.85]]}, {"site": "O4", "mean": -1.81, "tensor": [[-3.08, -0.01, 1.18], [0.06, -0.9, -0.09], [1.15, 0.06, -1.45]]}], "infrared_active_frequencies_cm-1": [78, 83, 99, 111, 136, 140, 142, 160, 165, 193, 206, 219, 220, 225, 253, 259, 311, 324, 329, 335, 358, 368, 405, 422, 469, 470, 493, 502, 732, 743, 793, 830, 886, 904, 935, 941], "permittivity_that_each_adds": [0.05, 0.5, 0.37, 0.0, 0.01, 0.65, 0.03, 0.1, 0.07, 0.13, 0.43, 0.0, 0.07, 0.51, 0.69, 0.02, 0.01, 0.04, 0.02, 0.09, 0.02, 0.03, 0.17, 0.0, 0.01, 0.03, 0.07, 0.0, 0.55, 0.01, 0.24, 0.0, 0.26, 0.0, 0.01, 0.07], "other_optical_frequencies_cm-1": [61, 75, 102, 124, 132, 150, 158, 165, 181, 203, 207, 240, 253, 269, 310, 319, 350, 368, 385, 391, 404, 428, 434, 462, 485, 702, 712, 771, 852, 928, 933, 968, 981], "highest_polar_longitudinal_frequency_cm-1": 1000}, "structure": {"cell": {"a": 16.718, "b": 5.669, "c": 8.583, "beta": 118.91}, "sites": [["Sr", "4e", 0, 0.6724, 0.25], ["Sn", "4c", 0.25, 0.25, 0], ["V", "8f", 0.1404, 0.2327, 0.2611], ["O", "8f", 0.0396, 0.2804, 0.087], ["O", "8f", 0.1375, 0.0408, 0.8557], ["O", "8f", 0.1589, 0.4722, 0.4033], ["O", "8f", 0.2254, 0.2254, 0.2083]], "relaxed_in": "r²SCAN", "starting_structure": "a guess, made by putting other elements into another crystal's structure, and relaxing or resizing it with learned potentials"}, "ground_state": {"method": "r²SCAN", "program": "dft", "energy_above_hull_meV_per_atom": 0, "magnetic_order": "none"}, "notes_on_the_results": {"notes": ["Of the 5.27 that the ions add to the mean permittivity, 0.69 comes from the vibration at 253 cm⁻¹ (kinetic energy 59% O and 31% Sn), 0.65 from that at 140 cm⁻¹ (58% O, 26% Sr and 11% V) and 0.55 from that at 732 cm⁻¹ (68% O and 32% V). The lowest vibration that adds 0.1 or more is at 83 cm⁻¹ (70% Sr and 17% Sn), and adds 0.50. The polar vibrations' mean frequency, weighted by what each adds and taken over inverse squares, is 164 cm⁻¹.", "The lowest optical vibration's kinetic energy is 68% Sr and 25% O, and the highest one's 82% O and 18% V.", "The structure's symmetry forbids piezoelectricity."]}, "run_times": {"this_property": ["r²SCAN DFPT Γ-point phonons, permittivity and Born charges with their ground state (24 atoms, 24 k-points, further k-points of its own for the field's response): 54 s on 16 vCPUs (Intel Xeon)."]}}